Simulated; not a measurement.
{"formula": "CeAuZn", "space_group": "Pnma", "property": "Bader charges", "method": {"name": "r²SCAN, with Bader's analysis of the density", "program": "our DFT code", "known_error": "In our tests on over 100 crystals, our DFT code's and VASP's mean charges of an element differed by 0.01 e in the median, and by about 0.3 e at most, in perchlorates, where our DFT code's match a calculation with all the electrons."}, "notes": ["A Bader charge is not an oxidation state: in a salt it's usually smaller, and in an alloy it also counts how the atoms share the space.", "Our own script averages the atoms' charges, and gives any maximum of the density on a bond between two like atoms of a non-metal or metalloid to those atoms.", "Electrons between the atoms, as in an electride, count as an atom's unless the density has a maximum there.", "The values leave out spin–orbit coupling.", "The remaining notes are on the crystal's structure and ground state.", "r²SCAN leaves the 4f electron of trivalent Ce at the Fermi level, which can make an insulator a metal. A partly filled 4f shell has several states in r²SCAN, and a calculation can end in one that is up to 0.1 eV per atom above the lowest.", "r²SCAN can give a metal moments that are too large, or that the real one lacks, and can choose the wrong order."], "caution": "The crystal's structure or ground state is in some doubt; see the notes after the results.", "values": {"mean_charges_e": {"Ce": 1.47, "Au": -1.39, "Zn": -0.08}, "mean_basin_volumes_Å3": {"Ce": 21.2, "Au": 27.5, "Zn": 17.1}}, "structure": {"cell": {"a": 7.126, "b": 4.628, "c": 7.985}, "sites": [["Ce", "4c", 0.0074, 0.25, 0.2191], ["Au", "4c", 0.2785, 0.25, 0.9126], ["Zn", "4c", 0.1975, 0.25, 0.5812]], "relaxed_in": "r²SCAN", "starting_structure": "a calculated one from the Materials Project"}, "ground_state": {"method": "r²SCAN", "program": "our DFT code", "energy_above_hull_meV_per_atom": 0, "magnetic_order": "antiferromagnetic", "kind_of_order_is_decided_in_this_method": false}, "notes_on_the_results": {"notes": ["The remaining notes are on the crystal's structure and ground state.", "Learned potentials relaxed some other structures of this formula and put them higher, and DFT didn't calculate them, so one may still be lower.", "The magnetic order is undecided, since the lowest states are too close to rank with confidence."]}, "run_times": {"this_property": ["Our DFT code, r²SCAN single point with Bader charges (12 atoms, 360 k-points, spin-polarised): 5.7 min on 16 vCPUs (AMD EPYC)."]}}